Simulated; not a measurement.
{"formula": "BiNbO4", "space_group": "C2", "property": "electric field gradients and quadrupole couplings", "method": {"name": "r²SCAN", "program": "dft", "known_error": "In our tests on 74 crystals, 83 quadrupole couplings of various elements lay typically 10% from the measured ones, and within 25% four times in five, though small ones can be far off."}, "notes": ["The gradients are for atoms at rest. Vzz is the tensor's principal value of largest size. A coupling is the size of eQVzz/h, for the isotope's tabulated quadrupole moment Q (Stone, IAEA, INDC(NDS)-0833, 2021, and for Bi arXiv:2503.19488). A site's number counts its element's sites in the structure's order. The gradients are calculated with harder PAW data than usual, which can change the gradients at elements other than Bi by about a tenth.", "Spin–orbit coupling is left out, which can move the gradients at and beside Bi. In our tests it moved some heavy elements' by next to nothing, and Bi's in Bi₂Se₃ by over half.", "The remaining notes are on the crystal's structure and ground state.", "With spin–orbit coupling a gap in r²SCAN is usually too narrow, so it needn't be nearer the real one than the gap without."], "caution": "Some of these results are doubtful; see the notes after them.", "values": {"sites": {"Bi": {"Vzz_1e21_V_per_m2": 42.4, "asymmetry": 0.91, "Vzz_axis": "at 83° to its shortest bond (to O)", "isotope": "209Bi", "quadrupole_coupling_size_MHz": 433, "highest_NQR_line_MHz": 67.1}, "Nb": {"Vzz_1e21_V_per_m2": -14.7, "asymmetry": 0.33, "isotope": "93Nb", "quadrupole_coupling_size_MHz": 114, "highest_NQR_line_MHz": 18.8}, "O1": {"Vzz_1e21_V_per_m2": 3.49, "asymmetry": 0.94, "isotope": "17O", "quadrupole_coupling_size_MHz": 2.16, "highest_NQR_line_MHz": 0.578}, "O2": {"Vzz_1e21_V_per_m2": -1.89, "asymmetry": 0.7, "isotope": "17O", "quadrupole_coupling_size_MHz": 1.17, "highest_NQR_line_MHz": 0.326}}}, "structure": {"cell": {"a": 6.081, "b": 5.625, "c": 5.816, "beta": 111.22}, "sites": [["Bi", "2a", 0, 0, 0], ["Nb", "2b", 0, 0.3713, 0.5], ["O", "4c", 0.1348, 0.2892, 0.8487], ["O", "4c", 0.2472, 0.0778, 0.4513]], "relaxed_in": "r²SCAN", "starting_structure": "a calculated one from the Alexandria database"}, "ground_state": {"method": "r²SCAN", "program": "dft", "energy_above_hull_meV_per_atom": 105, "magnetic_order": "none"}, "notes_on_the_results": {"notes": ["By Löwdin's projections, Bi's p orbital along the axis of Vzz holds 0.46 electrons, and the two across it 0.53 each on average. These counts move charge from anions to cations, so they compare only between sites with like neighbours, and to about 0.03 electron. In our tests an imbalance of under 0.2 electron followed the gradient poorly.", "Where the asymmetry is near 1, Vzz's sign and axis say little.", "The remaining notes are on the crystal's structure and ground state.", "The crystal lies 105 meV per atom above another structure of this formula, a measured one (COD 1532718) in space group Pnna.", "Without spin–orbit coupling, a wide gap in r²SCAN of an oxide of Bi is typically within about 10% of the measured edge of absorption."]}, "run_times": {"this_property": ["r²SCAN single point with electric field gradients (6 atoms, 484 k-points, 800 eV cutoff): 30 s on 4 vCPUs (AMD EPYC).", "r²SCAN single point (6 atoms, 484 k-points): 14 s on 4 vCPUs (AMD EPYC).", "Together these used 2.9 vCPU-minutes."]}}